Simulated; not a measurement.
{"material": "Fm-3m InTe(111) on Fm-3m Co₂MnSn(111)", "family": "joints between two conductors", "design": {"substrate": "Co2MnSn", "film": "InTe", "fit": 1}, "method": "One abrupt interface between two stoichiometric slabs in vacuum, at 0 K, with the film strained to the substrate. Indices are on the axes of each space group's standard setting. Each crystal was relaxed beforehand in r²SCAN+rVV10 in VASP. The learned potential PET-MAD ranked its faces and endings, and with D3 chose the arrangement, and but for magnetic metals and some other magnets set the film's thinning and inner displacements and each slab's far face, which DFT holds as they are. r²SCAN+rVV10 in our DFT code (PAW, 480 eV, dipole correction) relaxed up to 6 Å on each side of the interface, and the same atoms of each slab alone, for up to three pairs of endings. The values are those of the pair with the highest work of separation less the cost of its two cuts, which is the potential's less what the bare slabs gain in DFT.", "check_against_measurements": {"summary": "The works were compared with published values for 30 pairs. The 6 pairs of solid elements, whose values rest on estimated surface energies, were 0.27 J/m² off (root mean square), but the 24 of a metal on a carbide, nitride or boride, mostly measured as liquid drops and then raised by 28% (the median by which the solid metals' calculated surface energies exceed their liquids' measured surface tensions), were 1.3 J/m² too high on average, and their differences hardly beat predicting none (1.15 against 1.26 J/m²). The work functions of 41 faces, nearly all of elements, were 0.31 eV off, and 0.11 eV too low on average. Works between other compounds, and the distance, are unchecked. About a fifth of the library was added after this comparison: most of its magnets, ordered alloys and semimetals, every crystal of over 24 atoms, and those with Pr, Nd or a noble gas.", "properties": {"work of separation": {"bar": "missed, with an error in a change of 1.18 J/m², against a bar of 0.45 and 1.44 for predicting no change", "least_change_taken_as_resolved": "1.45 J/m²"}, "contact potential": {"bar": "missed, with an error in a change of 0.41 eV, against a bar of 0.30 and 0.82 for predicting no change", "least_change_taken_as_resolved": "0.45 eV"}}}, "warnings": ["r²SCAN often makes a magnetic metal's moments too large, as it may Co₂MnSn's.", "Nothing tests how far the two crystals would react in time, or whether this interface could be grown. Other faces, endings or oxygen contents can give very different values."], "substrate": {"formula": "Co2MnSn", "space_group": "Fm-3m", "lattice_lengths_A": [5.935, 5.935, 5.935], "face": "(111)", "cells_in_the_ending": 1, "outer_planes_before_relaxing": "Co, Mn at 0.9 Å, Co at 1.7 Å, Sn at 2.6 Å", "on_the_relaxed_bare_face": "each element's outermost atom lies at a depth of 0.0 Å for Co, 0.8 Å for Mn and 2.5 Å for Sn", "bare_work_function_eV": 4.15}, "film": {"formula": "InTe", "space_group": "Fm-3m", "lattice_lengths_A": [6.197, 6.197, 6.197], "face": "(111)", "cells_in_the_ending": 1, "outer_planes_before_relaxing": "Te, In at 1.8 Å", "on_the_relaxed_bare_face": "each element's outermost atom lies at a depth of 0.0 Å for Te and 1.5 Å for In", "note": "The lattice lengths are the unstrained crystal's, and the bare levels the strained film's.", "bare_work_function_eV": 4.99}, "fit": "1 cell of InTe(111) on 1 of Co₂MnSn(111), with [1-10] along [10-1], in 15.3 Å² and 24 atoms; the film is strained by −4.2% and −4.2% in the plane and +4.9% along its normal", "values": {"work_of_separation_J_per_m2": 3.01, "shortest_distance_across_A": 2.54, "contact_potential_eV": 0.84}, "standard_errors": {}, "definitions": {"work_of_separation_J_per_m2": "The energy to part the interface into two relaxed slabs, with the film still strained.", "shortest_distance_across_A": "The shortest distance between an atom of the substrate and one of the film.", "contact_potential_eV": "The film's work function less the substrate's, on the bare faces that join."}, "search": ["the learned potential PET-MAD, with D3's dispersion, relaxed 64 placings of 4 pairs of endings, and has a work of separation of 3.08 J/m² for this one", "Co₂MnSn ends, before relaxing and in one cell of its face, in Co, Mn at 0.9 Å, Co at 1.7 Å, Sn at 2.6 Å", "InTe ends, before relaxing and in one cell of its face, in Te, In at 1.8 Å", "the potential has no spin, and was given Ni in place of Co and Cr in place of Mn", "in the search, magnetic Co₂MnSn kept its bulk's structure throughout"], "other_endings": ["in the same DFT with InTe ending in In, Te at 1.8 Å, which ranks 0.32 J/m² behind: contact potential −0.01 eV and work of separation 2.66 J/m², with a bare work function of 4.14 eV for InTe and In–Co nearest across (its joined cell's furthest atom, of In, moved 2.64 Å; less sure, for a rearranged joined cell and the start of a reaction or of mixing)"], "bonding": "shortest distance across 2.54 Å (Te–Co, the film's atom first); contacts within 1.17 times their covalent radii and 0.7 Å of both atoms' shortest: Te–Co 26.2 per nm² at 2.54–2.58 Å, Te–Mn 19.7 per nm² at 2.99–3.00 Å", "magnetism": ["bulk Co₂MnSn is ferromagnetic, with 1.0 µB on Co and 3.4 µB on Mn and 5.2 µB for each formula unit, which came lowest from 10 collinear starts in VASP's r²SCAN before it was relaxed, by 96 meV for each magnetic atom; longer and non-collinear orders weren't tried, and the real crystal's may differ", "in our DFT code's spheres, which differ from VASP's, its magnetic atoms nearest the interface have 3.6 µB on Mn and 1.2 µB on Co, against 3.5 µB on Mn and 1.8 µB on Co at the bare face; inside the slab they have 3.4 µB on Mn and 1.0 µB on Co", "with spins started as in the bulk, the joined cell has 21.7 µB, and its parts 22.2"], "moments_of_the_structures_atoms_bohr_magnetons": [-0.08, 1.22, 3.46, 1.13, -0.06, 1.07, 3.39, 1.0, -0.06, 1.12, 3.38, 1.2, -0.05, 1.22, 3.56, 1.18, 0.0, 0.0, 0.0, 0.0, 0.0, -0.0, -0.0, 0.01], "structure": {"cell_A": [[4.197, 0.0, 0.0], [-2.098, 3.635, 0.0], [0.0, 0.0, 40.96]], "symbols": "Sn Co Mn Co Sn Co Mn Co Sn Co Mn Co Sn Co Mn Co In Te In Te In Te In Te", "substrate_atoms": 16, "positions_from_the_learned_potential_A": [[2.1, 1.21, 6.58], [0.0, 2.42, 7.44], [0.0, 0.0, 8.29], [2.1, 1.21, 9.15], [0.0, 2.42, 10.01], [0.0, 0.0, 10.86], [2.1, 1.21, 11.72], [0.0, 2.42, 12.58], [0.0, 0.0, 13.43], [2.1, 1.21, 14.29], [-0.0, 2.42, 15.15], [0.0, 0.0, 16.0], [2.1, 1.21, 16.86], [-0.0, 2.42, 17.72], [0.0, 0.0, 18.57], [2.1, 1.21, 19.43], [2.1, 3.63, 34.38], [-0.01, 2.42, 32.33], [2.09, 1.21, 30.47], [2.09, 3.63, 28.57], [-0.01, 2.42, 26.7], [2.09, 1.21, 24.88], [4.2, 0.0, 22.83], [-0.01, 2.42, 20.3]], "relaxed_positions_A": [[2.1, 1.21, 6.58], [0.0, 2.42, 7.44], [0.0, 0.0, 8.29], [2.1, 1.21, 9.15], [0.0, 2.42, 10.01], [0.0, 0.0, 10.86], [2.1, 1.21, 11.72], [0.0, 2.42, 12.58], [0.0, 0.0, 13.43], [2.1, 1.21, 14.29], [-0.0, 2.42, 15.15], [0.0, -0.0, 16.01], [2.1, 1.21, 16.84], [0.0, 2.42, 17.77], [0.0, -0.0, 18.55], [2.1, 1.21, 19.43], [2.11, 3.63, 34.52], [0.01, 2.41, 32.47], [2.11, 1.2, 30.62], [2.11, 3.63, 28.72], [0.01, 2.42, 26.84], [2.1, 1.21, 24.99], [4.19, 0.0, 23.0], [0.01, 2.42, 20.31]], "largest_force_eV_per_A": 0.06}, "run_times": ["structure search with the learned potential PET-MAD and D3 (24 atoms): 112 s on 16 vCPUs (AMD EPYC).", "r²SCAN+rVV10 relaxation of a slab in our DFT code, 5 runs (8 to 24 atoms): 17 to 228 s each on 16 vCPUs (AMD EPYC).", "r²SCAN+rVV10 single point of a slab in our DFT code, 5 runs (8 to 24 atoms): 9 to 164 s each on 16 vCPUs (AMD EPYC)."]}